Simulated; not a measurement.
{"title": "On fluorinated rutile SnO₂(110), with 9.3 F per nm², one Sn atom takes 2 NMe₂ in exchange for the surface's halide", "sort": "ligand exchange", "process": "A model of a step in thermal atomic layer etching. Materials and reagents are varied systematically, so this pair needn't be a known or workable etch.", "surface": "fluorinated rutile SnO₂(110), with 9.3 F per nm². The reacting atom is one of the top Sn atoms, chosen for its bonds to F. It starts with 5 O and 1 F as neighbours, of which 1 F is terminal.", "notation": "Each energy is that of its equation's right side less the left, so it's negative where energy is released. What isn't in square brackets is a gas. NMe₂ is dimethylamide.", "series": [{"series": "On fluorides and fluorinated surfaces, a metal atom takes 2 NMe₂ in exchange for the surface's halide", "what_changes": "the surface", "here": "fluorinated rutile SnO₂(110), with 9.3 F per nm²"}, {"series": "On fluorinated rutile SnO₂(110), with 9.3 F per nm², one Sn atom takes 2 of an anionic ligand in exchange for the surface's halide", "what_changes": "the ligand", "here": "NMe₂"}, {"series": "On fluorinated rutile SnO₂(110), with 9.3 F per nm², one Sn atom takes one NMe₂ after another", "what_changes": "their number", "here": 2}], "method": {"slab": "The slab was cut from the bulk crystal, with 4 trilayers, of which the lowest 2 are held. Some of the top layer's O were each exchanged for two F, at places that were sought with the learned potential PET-MAD and ranked in r²SCAN+rVV10. Its back has the same ending, which is held too. For this record DFT relaxed all but the 78 held atoms of the slab's 156 (Sn₄₈O₈₄F₂₄), in a periodic cell of 11.71 by 11.71 Å at 70° (1.29 nm²) that is 35 Å high.", "dft": "Plane-wave PAW DFT in our DFT code, with a cutoff of 570 eV (around which the plane waves fade out), the Γ point alone, Gaussian smearing of 0.02 eV and a dipole correction. Each gas is one molecule in a box, at the same cutoff. Structures were converged on r²SCAN+rVV10's own forces, to 0.03 eV/Å unless a doubt says otherwise, by our optimiser, in which a learned potential only chooses the next point. Each energy is then a single point with a search for lower electronic states, magnetic ones included. The values in HSE06-D3(BJ), rev-vdW-DF2, RPBE and ωB97M-V are such single points on r²SCAN+rVV10's structures, and not those methods' own minima or saddles. RPBE has no dispersion term, so can put a state that dispersion binds, as it does a large adsorbed molecule, far too high.", "search": "Each changed surface was searched with the potential PET-MAD-S 1.6, learned from r²SCAN without spin, with D3(BJ) added, in 144 to 768 relaxations from random starts, short hot dynamics, ligands placed anew and hops of anions. Only forms in which every ligand is whole and bonded to the reacting atom, and no other metal atom has moved by over 1.6 Å, were counted. Those counts include a deeper search, from new starts and with more moves of anions, for the surface without its Sn atom and 4 F. The vacancy was also searched without the limit on moves, which gained 0.1 eV at most. Molecules' shapes and spins were searched with the learned potential OrbMol-v2. DFT relaxed the lowest one or few of each, and its own lowest is given. A lower form may exist."}, "known_errors": ["This sort missed our check against the temperatures at which chlorosilanes and TiCl₄ begin to etch fluoride powders, which tests only an order. Over 17 cases, the energy of an atom's whole removal from one flat face in r²SCAN+rVV10 put 28 of 38 like pairs (74%) in the measured order, where the mark was 75% and chance gives 50%. Those cases rest on seven slabs, and no other ligand or sort of surface was tested.", "A search with twice the effort and another seed led DFT to a form of one of the changed surfaces over 0.1 eV lower in 11 of 46 repeated cases (by up to 1.33 eV). Those repeats were made without any deeper search. On halides, slabs with 1.5 to 2.1 times the atoms changed 12 cases' energies by 0.076 eV on average (2.1% of their mean size), and by at most 0.22. VASP, on the same structures and where it found the same total moments, changed 26 cases' energies by 0.035 eV on average (1.3% of their mean size), and by at most 0.18. A finer k-mesh changed 24 cases' energies by 0.007 eV on average (0.2% of their mean size), and by at most 0.08.", "With two or more ligands on the atom, one search alone can miss a far lower form. ", "Molecules and crystals passed our check of the changes between like cases, against measured or tabulated enthalpies, which include the vibrations that these energies lack. r²SCAN+rVV10's mean errors, with their shares of the enthalpies' mean size, were 0.17 eV (5%) for 19 sublimations of halides, 0.10 eV (9%) for 13 gaseous dimers and adducts, 0.31 eV (33%) for 9 gas reactions that each exchange two to four F for Cl (half of it from InF₃ alone) and 0.33 eV (35%) for 4 reactions that form gaseous acetylacetonates. In the first two groups its values mostly lie above the enthalpies. On r²SCAN+rVV10's structures the four shares were 4, 8, 50 and 52% in HSE06-D3(BJ); 11, 10, 39 and 46% in rev-vdW-DF2; 43, 42, 41 and 53% in RPBE; 4, 5, 35 and 24% in ωB97M-V.", "Energies are electronic ones, extrapolated to no smearing, with no zero-point, thermal or entropy terms and no spin–orbit coupling. They hold for this slab and coverage, and the slab's size wasn't varied for this case.", "These are differences between minima. No barrier was calculated, nor any decomposition of the ligands, and each gas is the one written molecule, though some would condense or form larger ones."], "doubts": ["Binding on this face changes with the number of layers. On the bare slab, split water is bound about 0.1 eV (6%) more weakly than with five or six.", "Some of these results are doubtful; see the notes after them."], "values": [{"quantity": "energy for the atom to leave as its plain halide", "definition": "[the starting surface] → [the surface without its Sn atom and 4 F] + SnF₄", "eV": {"r²SCAN+rVV10": 5.96, "HSE06-D3(BJ)": 5.73, "rev-vdW-DF2": 4.69, "RPBE": 2.67, "ωB97M-V": 5.98}, "agreement": "The 4 methods with dispersion agree on the sign, and span 1.29 eV, or 22% of r²SCAN+rVV10's value. RPBE, without dispersion, has the same sign as r²SCAN+rVV10."}, {"quantity": "energy of the whole removal from this site", "definition": "[the starting surface] + 2 HNMe₂ → [the surface without its Sn atom and 4 F] + SnF₂(NMe₂)₂ + 2 HF", "eV": {"r²SCAN+rVV10": 6.8, "HSE06-D3(BJ)": 6.41, "rev-vdW-DF2": 5.4, "RPBE": 3.69, "ωB97M-V": 6.72}, "agreement": "The 4 methods with dispersion agree on the sign, and span 1.40 eV, or 21% of r²SCAN+rVV10's value. RPBE, without dispersion, has the same sign as r²SCAN+rVV10."}, {"quantity": "energy of the whole removal from this site by that reagent", "definition": "[the starting surface] + 2 Ga(NMe₂)₃ → [the surface without its Sn atom and 4 F] + SnF₂(NMe₂)₂ + 2 GaF(NMe₂)₂", "eV": {"r²SCAN+rVV10": 5.33, "HSE06-D3(BJ)": 5.04, "rev-vdW-DF2": 4.01, "RPBE": 1.87, "ωB97M-V": 5.32}, "agreement": "The 4 methods with dispersion agree on the sign, and span 1.32 eV, or 25% of r²SCAN+rVV10's value. RPBE, without dispersion, has the same sign as r²SCAN+rVV10."}], "notes": ["In 144 relaxations, from the site as it was prepared, the potential found no minimum for the Sn atom with 2 NMe₂ on it, or for a state on the way to it. Most often a ligand was no longer bonded to the reacting atom. So the values that need it aren't given.", "HSE06-D3(BJ)'s values are less sure, since the program warned of the surface with 1 NMe₂ on its Sn atom and 1 F fewer (gap may close)."], "states": {"about": "All of these are r²SCAN+rVV10's, unless a key names another method. An atom's number is its place in the cell, and a bonded neighbour is any atom within about 1.3 times the sum of the covalent radii. Atoms' moments are Hirshfeld's. A slab's gap and edges are those of the whole thin slab at its k-points, surface states and underside included, so they aren't the material's own. Where a molecule has no bound empty level, its LUMO is a state of its box. The dipole is the whole cell's, and is positive where its positive end is on top. Numbers differ from state to state. Positions are those of the reacting atom, its ligands and their bonded neighbours, or of the atoms around a vacancy, with the vacuum along +z.", "each": [{"state": "the starting surface", "formula": "Sn₄₈O₈₄F₂₄", "bonded_neighbours_Å": {"Sn139": "F151 1.90, O109 2.09, O123 2.09, O131 2.09, O127 2.09, O121 2.09"}, "bonds_that_tie_it_to_the_surface_Å": {"Sn139": [2.09, 2.09, 2.09, 2.09, 2.09]}, "bader_charges_e": {"Sn139": 2.65}, "gap_eV": {"r²SCAN+rVV10": 2.17, "HSE06-D3(BJ)": 3.29}, "band_edges_from_the_vacuum_eV": {"r²SCAN+rVV10": {"highest_filled": -9.93, "lowest_empty": -7.76}, "HSE06-D3(BJ)": {"highest_filled": -10.93, "lowest_empty": -7.64}}, "dipole_e_Å": -0.01, "positions_Å": "O109 7.16 0.92 16.07; O121 9.24 0.74 18.04; O123 6.62 -1.09 18.04; O127 5.08 1.10 18.04; O131 7.70 2.94 18.04; Sn139 7.16 0.92 18.15; F151 7.16 0.92 20.05"}, {"state": "the surface with 1 NMe₂ on its Sn atom and 1 F fewer", "formula": "Sn₄₈C₂H₆NO₈₄F₂₃", "other_starts_relaxed_by_dft_lie_higher_by_eV": [0.0], "bonded_neighbours_Å": {"Sn139": "O109 2.06, O127 2.07, O121 2.07, O123 2.07, O131 2.07, N156 2.22"}, "bonds_that_tie_it_to_the_surface_Å": {"Sn139": [2.06, 2.07, 2.07, 2.07, 2.07]}, "ligands'_bonds_to_metal_atoms_Å": ["NMe₂: N156–Sn139 2.22"], "rise_from_its_starting_place_Å": -0.01, "bader_charges_e": {"Sn139": 2.55, "N156": -0.96, "sum over the ligands": 0.22}, "moments_muB": {"cell": 1.73, "N156": 0.7}, "gap_eV": {"r²SCAN+rVV10": 0.03, "HSE06-D3(BJ)": 0.17}, "dipole_e_Å": 1.5}, {"state": "HNMe₂", "formula": "C₂H₇N", "bonded_neighbours_Å": {"H1": "N2 1.01"}, "bader_charges_e": {"H1": 0.34, "N2": -1.03}}, {"state": "HF", "formula": "HF", "bonded_neighbours_Å": {"H1": "F2 0.92"}, "bader_charges_e": {"H1": 0.72, "F2": -0.72}}, {"state": "the surface without its Sn atom and 4 F", "formula": "Sn₄₇O₈₄F₂₀", "other_starts_relaxed_by_dft_lie_higher_by_eV": [0.21, 0.46], "bonded_neighbours_Å": {"O109": "Sn85 1.97, Sn90 1.98", "O121": "Sn135 1.94, Sn143 1.95", "O131": "Sn136 1.94, Sn143 1.95", "O123": "Sn139 1.95, Sn133 1.95", "O127": "Sn139 1.95, Sn134 1.95", "Sn139": "O123 1.95, O127 1.95, O110 2.01, O126 2.16, O129 2.16", "Sn143": "O131 1.95, O121 1.95, O111 2.01, O122 2.11, O132 2.11", "Sn133": "O123 1.95, O128 2.04, O117 2.05, O115 2.06, F144 2.09, F149 2.15"}, "gap_eV": {"r²SCAN+rVV10": 1.68, "HSE06-D3(BJ)": 2.74}, "dipole_e_Å": 1.01, "positions_Å": "O109 7.17 0.92 16.01; O121 9.44 0.78 18.42; O123 6.51 -1.29 18.44; O127 4.86 1.07 18.44; O131 7.81 3.11 18.42; Sn133 7.75 -2.73 18.02; Sn139 4.66 -0.83 18.03; Sn143 9.67 2.67 18.02"}, {"state": "SnF₂(NMe₂)₂", "formula": "SnC₄H₁₂N₂F₂", "bonded_neighbours_Å": {"Sn1": "F3 1.92, F2 1.92, N4 2.00, N13 2.00"}, "bader_charges_e": {"Sn1": 2.38, "F2": -0.73, "F3": -0.73, "N4": -1.24, "N13": -1.24}, "homo_lumo_gap_eV": {"r²SCAN+rVV10": 3.52, "HSE06-D3(BJ)": 4.55}, "positions_Å": "Sn1 9.51 9.35 8.92; F2 9.28 8.91 10.77; F3 10.19 11.15 9.01; N4 10.75 7.94 8.23; C5 11.78 7.44 9.12; C6 11.16 8.00 6.84; H7 12.71 8.03 9.07; H8 12.03 6.41 8.84; H9 11.43 7.43 10.15; H10 12.04 8.63 6.68; H11 10.35 8.38 6.22; H12 11.40 6.99 6.49; N13 7.86 9.52 7.80; C14 7.06 10.72 7.93; C15 7.07 8.32 7.56; H16 6.30 10.65 8.73; H17 6.53 10.90 6.99; H18 7.69 11.59 8.13; H19 6.53 8.43 6.61; H20 6.33 8.13 8.35; H21 7.72 7.45 7.47"}, {"state": "SnF₄", "formula": "SnF₄", "bonded_neighbours_Å": {"Sn1": "F5 1.88, F4 1.88, F2 1.88, F3 1.88"}, "bader_charges_e": {"Sn1": 2.72, "F5": -0.68}}, {"state": "Ga(NMe₂)₃", "formula": "GaC₆H₁₈N₃", "bonded_neighbours_Å": {"Ga1": "N11 1.81, N20 1.81, N2 1.81"}, "bader_charges_e": {"Ga1": 1.65, "N20": -1.27}}, {"state": "GaF(NMe₂)₂", "formula": "GaC₄H₁₂N₂F", "bonded_neighbours_Å": {"Ga1": "F2 1.76, N3 1.79, N12 1.79"}, "bader_charges_e": {"Ga1": 1.75, "F2": -0.75, "N12": -1.28}}]}, "notes_on_the_results": {"doubts": ["In the surface with 1 NMe₂ on its Sn atom and 1 F fewer one NMe₂ is more a radical than an anion, with a Bader charge of +0.2 and a moment of 1.0 μB.", "In the surface with 1 NMe₂ on its Sn atom and 1 F fewer, the moment of N156 (now 0.7 μB) has changed size, so electrons have moved or paired, which the equation doesn't show.", "In the surface with 1 NMe₂ on its Sn atom and 1 F fewer the gap has closed, or nearly, so electrons have probably moved in a way that this functional and cell describe poorly."]}, "run_times": ["r²SCAN+rVV10 relaxation in our DFT code, with the learned potential PET-MAD choosing the steps, 10 runs (151 to 164 atoms): 72 to 1,263 s each on 16 vCPUs (AMD EPYC, Intel Xeon).", "r²SCAN+rVV10 single point in our DFT code, with a search for lower electronic states, 10 runs (151 to 164 atoms): 98 to 1,252 s each on 16 vCPUs (AMD EPYC, AMD EPYC 9755, Intel Xeon).", "search for low forms with the learned potential PET-MAD and D3(BJ), 6 runs (151 to 164 atoms): 1,041 to 5,797 s each on 16 vCPUs (AMD EPYC, Intel Xeon).", "search for low forms with the learned potential PET-MAD and D3(BJ) (156 atoms): 2,001 s on 32 vCPUs (Intel Xeon).", "rev-vdW-DF2 single point in our DFT code, with a search for lower electronic states, 4 runs (151 to 164 atoms): 67 to 447 s each on 16 vCPUs (AMD EPYC, Intel Xeon).", "RPBE single point in our DFT code, with a search for lower electronic states, 4 runs (151 to 164 atoms): 55 to 154 s each on 16 vCPUs (AMD EPYC, Intel Xeon).", "HSE06-D3(BJ) single point in our DFT code, with a search for lower electronic states (156 atoms): 15 s on one H200.", "ωB97M-V single point in our DFT code, with a search for lower electronic states (156 atoms): 35 s on one H200.", "HSE06-D3(BJ) single point in our DFT code, with a search for lower electronic states (164 atoms): 26 s on one H100.", "search for a molecule's low forms with the learned potential OrbMol-v2, 6 runs (2 to 28 atoms): 13 to 159 s each on 8 vCPUs (AMD EPYC, Intel Xeon).", "r²SCAN+rVV10 relaxation of a molecule in our DFT code, with the learned potential OrbMol-v2 choosing the steps, 6 runs (2 to 28 atoms): 12 to 106 s each on 16 vCPUs (AMD EPYC, Intel Xeon).", "r²SCAN+rVV10 single point of a molecule in our DFT code, with a search for lower electronic states, 3 runs (2 to 10 atoms): 32 to 39 s each on 8 vCPUs (AMD EPYC).", "rev-vdW-DF2 single point of a molecule in our DFT code, with a search for lower electronic states, 3 runs (2 to 10 atoms): 18 to 26 s each on 8 vCPUs (AMD EPYC).", "RPBE single point of a molecule in our DFT code, with a search for lower electronic states, 3 runs (2 to 10 atoms): 9 to 13 s each on 8 vCPUs (AMD EPYC).", "HSE06-D3(BJ) single point of a molecule in our DFT code, with a search for lower electronic states, 2 runs (2 to 10 atoms): 19 to 29 s each on 8 vCPUs (AMD EPYC).", "ωB97M-V single point of a molecule in our DFT code, with a search for lower electronic states, 2 runs (2 to 10 atoms): 66 to 83 s each on 8 vCPUs (AMD EPYC).", "HSE06-D3(BJ) single point in our DFT code, with a search for lower electronic states, 2 runs (151 atoms): 732 to 964 s each on 16 vCPUs (AMD EPYC, Intel Xeon).", "ωB97M-V single point in our DFT code, with a search for lower electronic states, 2 runs (151 atoms): 1,204 to 1,850 s each on 16 vCPUs (AMD EPYC, Intel Xeon).", "r²SCAN+rVV10 single point of a molecule in our DFT code, with a search for lower electronic states, 3 runs (20 to 28 atoms): 36 to 44 s each on 16 vCPUs (AMD EPYC).", "rev-vdW-DF2 single point of a molecule in our DFT code, with a search for lower electronic states, 3 runs (20 to 28 atoms): 24 to 41 s each on 16 vCPUs (AMD EPYC, Intel Xeon).", "RPBE single point of a molecule in our DFT code, with a search for lower electronic states, 3 runs (20 to 28 atoms): 14 to 16 s each on 16 vCPUs (AMD EPYC).", "HSE06-D3(BJ) single point of a molecule in our DFT code, with a search for lower electronic states (21 atoms): 69 s on 16 vCPUs (AMD EPYC).", "ωB97M-V single point of a molecule in our DFT code, with a search for lower electronic states (21 atoms): 228 s on 16 vCPUs (AMD EPYC).", "HSE06-D3(BJ) single point of a molecule in our DFT code, with a search for lower electronic states, 3 runs (5 to 28 atoms): 10 to 15 s each on one H200.", "ωB97M-V single point of a molecule in our DFT code, with a search for lower electronic states, 3 runs (5 to 28 atoms): 13 to 29 s each on one H200."]}